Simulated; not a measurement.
{"formula": "Sn4Bi", "space_group": "P2_1/c", "property": "electric field gradients and quadrupole couplings", "method": {"name": "r²SCAN+rVV10", "program": "dft", "known_error": "In our tests on 74 crystals, 83 quadrupole couplings of various elements lay typically 10% from the measured ones, and within 25% four times in five, though small ones can be far off."}, "notes": ["The gradients are for atoms at rest. Vzz is the tensor's principal value of largest size. A coupling is the size of eQVzz/h, for the isotope's tabulated quadrupole moment Q (Stone, IAEA, INDC(NDS)-0833, 2021, and for Bi arXiv:2503.19488). A site's number counts its element's sites in the structure's order. The gradients are calculated with harder PAW data than usual, which can change the gradients at elements other than Bi by about a tenth.", "Spin–orbit coupling is left out, which can move the gradients at and beside Sn and Bi. In our tests it moved some heavy elements' by next to nothing, and Bi's in Bi₂Se₃ by over half."], "caution": "Some of these results are doubtful; see the notes after them.", "values": {"sites": {"Sn1": {"Vzz_1e21_V_per_m2": -6.41, "asymmetry": 0.81}, "Sn2": {"Vzz_1e21_V_per_m2": 6.35, "asymmetry": 0.46}, "Bi": {"Vzz_1e21_V_per_m2": 15.2, "asymmetry": 0.51, "Vzz_axis": "at 76° to its shortest bond (to Sn)", "isotope": "209Bi", "quadrupole_coupling_size_MHz": 155, "highest_NQR_line_MHz": 25.3}}}, "structure": {"cell": {"a": 6.696, "b": 6.991, "c": 6.953, "beta": 118.34}, "sites": [["Sn", "4e", 0.2188, 0.0891, 0.682], ["Sn", "4e", 0.3832, 0.7049, 0.9352], ["Bi", "2a", 0, 0, 0]], "relaxed_in": "r²SCAN+rVV10", "starting_structure": "a calculated one from the Alexandria database"}, "ground_state": {"method": "r²SCAN+rVV10", "program": "dft", "energy_above_hull_meV_per_atom": 129, "magnetic_order": "none"}, "notes_on_the_results": {"notes": ["By Löwdin's projections, Bi's p orbital along the axis of Vzz holds 0.99 electrons, and the two across it 1.05 each on average. These counts move charge from anions to cations, so they compare only between sites with like neighbours, and to about 0.03 electron. In our tests an imbalance of under 0.2 electron followed the gradient poorly.", "At Sn1 and Sn2, a coarser mesh of k-points may change the gradient by up to a quarter, or by 0.04 × 10²¹ V/m² where it is small.", "Where the asymmetry is near 1, Vzz's sign and axis say little."]}, "run_times": {"this_property": ["r²SCAN+rVV10 single point with electric field gradients, 2 runs (10 atoms, 800 eV cutoff): 2.3 min (720 k-points) and 4.0 min (1,440 k-points) on 16 vCPUs (Intel Xeon).", "r²SCAN+rVV10 single point (10 atoms, 7×7×7 k-mesh): 25 s on 16 vCPUs (Intel Xeon).", "Together these used 1.8 vCPU-hours."]}}